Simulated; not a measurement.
{"material": "Cd(0001) on Sn-ended SrSnO₃(010) (orthorhombic perovskite structure)", "family": "metal films on oxides and halides", "design": {"metal": "Cd(0001)", "substrate": "SrSnO3(010):Sn"}, "interface": "Cd(0001) on Sn-ended SrSnO₃(010) (orthorhombic perovskite structure)", "metal_structure": "hcp", "model": "A clean film on a clean face, at 0 K. It is strained to a common cell with at least six of its atoms to a layer, and never to a smaller one or a multiple of that, even where the two lattices match, so it usually meets the face at many different sites. The work of adhesion is the work to part them, or twice the metal's surface energy if that is less. The contact angle follows from it by the Young–Dupré equation.", "method": "r²SCAN+rVV10 with PAW at 450 eV, in the DFT code. The learned potential PET-MAD searched for the face's reconstruction and the film's placing, and DFT relaxed the lowest that it found, with the ceramic's lower half held and the film's outer layers rigid. There is no dipole correction. Each material's crystal and surface energy, and an insulator's band edges, were calculated once beforehand, and aren't among this design's timed runs.", "check_against_measurements": {"summary": "The work of adhesion was compared with published wetting, mostly read at second hand (Harding 1970, Ogino 1973, Li 1992, Gladkikh 2015, and others). Nearly all is of liquid drops, whose works were divided by 0.78, the median ratio of the liquids' measured tensions to the calculated surface energies. On 46 pairs, changes were 0.73 J/m² off, against 0.84 for predicting none, but changes of substrate alone were no better than predicting none, and Fe, Co and Ni on silica came out about 1 J/m² too low. So the least change is supported only for a change of metal. A single contact angle, fitted to all pairs, does better, at 0.60. Pairs that reacted in the laboratory were left out, though some are allowed here, such as Ti on MgO. The angle was not scored, and the height and the barrier are unchecked. Three pairs that were found later, on Y₂O₃ and BaTiO₃, were missed by 0.4 to 0.6 J/m², and leave those figures nearly as they are. Only 16 of the listed crystals were compared, so the rest are unchecked, as are films of Sb, Bi and compounds.", "properties": {"work of adhesion": {"bar": "missed, with an error in a change of 0.73 J/m² where at most 0.45 was allowed, and 73% of signs right where 80% were needed", "least_change_taken_as_resolved": "0.8 J/m²"}}, "failed": {"a work of adhesion's change between two substrates": "an error in a change of 0.68 J/m², against a bar of 0.45 and 0.60 for predicting no change"}}, "warnings": ["This face's ending names its highest atoms, or an ionic crystal's highest cation, which needn't make up its whole outer plane.", "A barrier below about 1 eV may be no barrier at all, since r²SCAN's Fermi level stops near its own conduction edge, which lies up to 0.8 eV below HSE06's."], "caution": "Some of these results are doubtful; see the notes after them.", "work_of_adhesion_J_per_m2": 0.92, "work_to_part_J_per_m2": 1.07, "work_to_part_before_sides_relax_J_per_m2": 1.92, "work_to_part_by_PET_MAD_J_per_m2": 0.86, "given_back_as_sides_relax_J_per_m2": {"film": 0.48, "ceramic": 0.37}, "contact_angle_degrees": 0, "metal_surface_energy_J_per_m2": 0.46, "ceramic_surface_energy_mean_of_both_faces_J_per_m2": 1.5, "first_layer_above_highest_ceramic_atom_angstrom": 2.23, "first_layer_to_nearest_ceramic_atom": {"Cd–Sr": {"least_angstrom": 3.63, "mean_angstrom": 4.99, "film_atoms": 13, "film_atoms_near_the_least": 3, "near_means_within_angstrom": 0.35}, "Cd–O": {"least_angstrom": 2.23, "mean_angstrom": 3.03, "film_atoms": 13, "film_atoms_near_the_least": 6, "near_means_within_angstrom": 0.35}, "Cd–Sn": {"least_angstrom": 2.92, "mean_angstrom": 3.29, "film_atoms": 13, "film_atoms_near_the_least": 7, "near_means_within_angstrom": 0.35}}, "in_the_top_angstrom_of_a_cell_of_the_bare_face": "4 O and 2 Sn", "area_angstrom2": 97.8, "film_principal_strains": [0.0507, -0.0625], "angle_as_laid_between_film_shortest_in_plane_bond_and_face_shortest_repeat_degrees": 8.1, "k_mesh": [3, 2, 1], "electron_barrier_with_HSE06_edges_eV": 0.66, "ceramic_HSE06_gap_on_its_mesh_eV": 3.64, "barrier_range_over_the_middle_atoms_eV": 0.15, "barrier_definition": "The bulk's HSE06 conduction edge, lined up on the electrostatic potential at the slab's middle atoms, less the slab's r²SCAN+rVV10 Fermi level. The range is the span of those atoms' line-ups. That span is between single sites of a thin, relaxed slab, and isn't the mean's error. In 173 test designs the innermost atoms alone moved the mean by at most about 0.25 eV.", "bulk_HSE06_and_r2SCAN_edges_seconds_on_16_CPUs": 79, "crystals": ["SrSnO₃ is indexed in Pnma, with a = 5.713 Å, b = 8.066 Å, c = 5.703 Å, as DFT relaxed it. It started from the Crystallography Open Database's entry 9014162, which PET-MAD relaxed first."], "structure_relaxed_by_PET_MAD": {"cell_angstrom": [[5.703, 5.713, 0.0], [-11.406, 5.713, 0.0], [0.0, 0.0, 36.694]], "elements": ["Sr", "Sr", "Sr", "Sr", "Sr", "Sr", "O", "O", "O", "O", "O", "O", "O", "O", "O", "O", "O", "O", "Sn", "Sn", "Sn", "Sn", "Sn", "Sn", "O", "O", "O", "O", "O", "O", "Sr", "Sr", "Sr", "Sr", "Sr", "Sr", "O", "O", "O", "O", "O", "O", "O", "O", "O", "O", "O", "O", "Sn", "Sn", "Sn", "Sn", "Sn", "Sn", "O", "O", "O", "O", "O", "O", "Sr", "Sr", "Sr", "Sr", "Sr", "Sr", "O", "O", "O", "O", "O", "O", "O", "O", "O", "O", "O", "O", "Sn", "Sn", "Sn", "Sn", "Sn", "Sn", "O", "O", "O", "O", "O", "O", "Sr", "Sr", "Sr", "Sr", "Sr", "Sr", "O", "O", "O", "O", "O", "O", "O", "O", "O", "O", "O", "O", "Sn", "Sn", "Sn", "Sn", "Sn", "Sn", "O", "O", "O", "O", "O", "O", "Cd", "Cd", "Cd", "Cd", "Cd", "Cd", "Cd", "Cd", "Cd", "Cd", "Cd", "Cd", "Cd", "Cd", "Cd", "Cd", "Cd", "Cd", "Cd", "Cd", "Cd", "Cd", "Cd", "Cd", "Cd", "Cd", "Cd", "Cd", "Cd", "Cd", "Cd", "Cd", "Cd", "Cd", "Cd", "Cd", "Cd", "Cd", "Cd", "Cd", "Cd", "Cd", "Cd", "Cd", "Cd", "Cd", "Cd", "Cd", "Cd", "Cd", "Cd", "Cd"], "positions_angstrom": [[-2.762, 5.908, 5.661], [-8.466, 5.908, 5.661], [2.941, 5.908, 5.661], [-5.795, 8.764, 5.661], [-0.092, 3.051, 5.661], [-5.795, 3.051, 5.661], [-2.559, 8.476, 5.5], [-8.262, 8.476, 5.5], [-2.559, 2.762, 5.5], [-5.998, 5.619, 5.5], [5.408, 5.619, 5.5], [-0.295, 5.619, 5.5], [-4.016, 10.269, 7.308], [1.687, 4.556, 7.308], [-4.016, 4.556, 7.308], [-4.541, 7.413, 7.308], [1.162, 1.699, 7.308], [1.162, 7.413, 7.308], [-2.862, 8.585, 7.51], [2.841, 2.872, 7.51], [-2.862, 2.872, 7.51], [-5.695, 5.728, 7.51], [0.008, 0.015, 7.51], [0.008, 5.728, 7.51], [-1.671, 6.908, 7.791], [-7.375, 6.908, 7.791], [-1.671, 1.195, 7.791], [-6.886, 4.052, 7.792], [-6.886, 9.765, 7.792], [-1.183, 4.052, 7.792], [-8.532, 5.556, 9.565], [2.874, 5.556, 9.565], [-2.829, 5.556, 9.565], [-0.024, 8.412, 9.565], [-5.727, 8.412, 9.565], [-0.024, 2.699, 9.565], [-3.212, 8.65, 9.552], [2.492, 2.936, 9.552], [-3.212, 2.936, 9.552], [-5.344, 5.793, 9.552], [-11.048, 5.793, 9.552], [0.359, 5.793, 9.552], [-6.934, 4.092, 11.308], [-6.934, 9.806, 11.308], [-1.231, 4.092, 11.308], [-1.621, 6.949, 11.308], [-7.324, 6.949, 11.308], [-1.621, 1.236, 11.308], [-5.703, 5.713, 11.568], [0.0, 0.0, 11.568], [0.0, 5.713, 11.568], [-2.852, 8.57, 11.568], [2.852, 2.857, 11.568], [-2.852, 2.857, 11.568], [-4.467, 7.33, 11.854], [1.236, 1.616, 11.854], [1.236, 7.33, 11.854], [-4.088, 10.186, 11.854], [1.615, 4.473, 11.854], [-4.088, 4.473, 11.854], [-2.87, 5.862, 13.565], [-8.593, 5.868, 13.566], [2.81, 5.863, 13.573], [-5.671, 8.726, 13.569], [0.029, 3.012, 13.57], [-5.67, 3.009, 13.564], [-2.483, 8.514, 13.609], [-8.18, 8.509, 13.616], [-2.481, 2.783, 13.613], [-6.078, 5.646, 13.609], [5.325, 5.646, 13.615], [-0.359, 5.632, 13.619], [-4.092, 10.21, 15.402], [1.621, 4.481, 15.419], [-4.07, 4.497, 15.368], [-4.47, 7.352, 15.392], [1.243, 1.624, 15.371], [1.22, 7.347, 15.37], [-2.843, 8.587, 15.613], [2.864, 2.864, 15.628], [-2.864, 2.859, 15.624], [-5.695, 5.717, 15.613], [-0.019, 0.022, 15.627], [0.004, 5.721, 15.64], [-1.605, 6.978, 15.914], [-7.278, 6.986, 15.946], [-1.614, 1.276, 15.954], [-6.942, 4.126, 15.939], [-6.952, 9.842, 15.947], [-1.256, 4.117, 15.938], [-8.585, 5.612, 17.566], [2.865, 5.572, 17.639], [-2.774, 5.548, 17.568], [-0.082, 8.393, 17.626], [-5.695, 8.437, 17.577], [0.001, 2.734, 17.59], [-3.187, 8.709, 17.669], [2.475, 2.854, 17.695], [-3.306, 2.906, 17.698], [-5.288, 5.753, 17.69], [-11.054, 5.892, 17.701], [0.371, 5.816, 17.715], [-6.827, 4.04, 19.681], [-6.91, 9.813, 19.245], [-1.283, 4.094, 19.226], [-1.616, 6.994, 19.273], [-7.38, 6.86, 19.458], [-1.723, 1.173, 19.582], [-5.641, 5.758, 19.67], [-11.426, 5.681, 19.713], [-0.091, 5.671, 19.758], [-2.857, 8.532, 19.675], [2.902, 2.92, 19.699], [-2.834, 2.896, 19.68], [-4.623, 7.506, 19.966], [1.26, 1.618, 20.165], [1.227, 7.39, 20.184], [-3.947, 10.283, 19.885], [1.727, 4.602, 19.93], [-4.074, 4.518, 20.227], [-2.21, 14.423, 22.802], [-6.212, 11.184, 22.866], [-8.757, 11.631, 21.47], [-5.014, 13.98, 22.203], [-7.785, 14.002, 22.942], [-11.388, 14.471, 21.467], [-13.665, 13.394, 22.865], [-6.2, 16.677, 22.659], [-9.169, 16.532, 22.464], [-12.034, 17.196, 23.061], [-14.854, 16.001, 23.523], [-10.808, 19.717, 22.104], [-2.788, 11.614, 21.221], [-5.176, 10.49, 25.836], [-3.807, 13.068, 25.039], [-6.846, 12.727, 25.633], [-2.533, 15.755, 25.695], [-5.492, 15.383, 25.493], [-8.631, 14.873, 25.738], [-11.339, 14.593, 24.444], [-9.694, 12.144, 24.374], [-6.922, 17.798, 25.589], [-10.225, 17.134, 25.566], [-13.259, 16.63, 25.872], [-14.685, 14.009, 25.74], [-0.664, 13.597, 25.352], [-0.934, 15.13, 28.409], [-5.322, 12.054, 28.409], [-8.393, 11.614, 28.409], [-4.005, 14.69, 28.409], [-7.076, 14.251, 28.409], [-10.147, 13.812, 28.409], [-13.218, 13.372, 28.409], [-5.76, 16.888, 28.409], [-8.831, 16.448, 28.409], [-11.902, 16.009, 28.409], [-14.973, 15.57, 28.409], [-10.586, 18.646, 28.409], [-2.251, 12.493, 28.409], [-5.175, 10.442, 31.194], [-3.859, 13.079, 31.194], [-6.93, 12.64, 31.194], [-2.543, 15.716, 31.194], [-5.614, 15.276, 31.194], [-8.685, 14.837, 31.194], [-11.756, 14.398, 31.194], [-10.001, 12.2, 31.194], [-7.369, 17.474, 31.194], [-10.44, 17.034, 31.194], [-13.511, 16.595, 31.194], [-14.827, 13.958, 31.194], [-0.788, 13.519, 31.194]]}, "structure_relaxed_by_DFT": {"cell_angstrom": [[5.703, 5.713, 0.0], [-11.406, 5.713, 0.0], [0.0, 0.0, 36.694]], "elements": ["Sr", "Sr", "Sr", "Sr", "Sr", "Sr", "O", "O", "O", "O", "O", "O", "O", "O", "O", "O", "O", "O", "Sn", "Sn", "Sn", "Sn", "Sn", "Sn", "O", "O", "O", "O", "O", "O", "Sr", "Sr", "Sr", "Sr", "Sr", "Sr", "O", "O", "O", "O", "O", "O", "O", "O", "O", "O", "O", "O", "Sn", "Sn", "Sn", "Sn", "Sn", "Sn", "O", "O", "O", "O", "O", "O", "Sr", "Sr", "Sr", "Sr", "Sr", "Sr", "O", "O", "O", "O", "O", "O", "O", "O", "O", "O", "O", "O", "Sn", "Sn", "Sn", "Sn", "Sn", "Sn", "O", "O", "O", "O", "O", "O", "Sr", "Sr", "Sr", "Sr", "Sr", "Sr", "O", "O", "O", "O", "O", "O", "O", "O", "O", "O", "O", "O", "Sn", "Sn", "Sn", "Sn", "Sn", "Sn", "O", "O", "O", "O", "O", "O", "Cd", "Cd", "Cd", "Cd", "Cd", "Cd", "Cd", "Cd", "Cd", "Cd", "Cd", "Cd", "Cd", "Cd", "Cd", "Cd", "Cd", "Cd", "Cd", "Cd", "Cd", "Cd", "Cd", "Cd", "Cd", "Cd", "Cd", "Cd", "Cd", "Cd", "Cd", "Cd", "Cd", "Cd", "Cd", "Cd", "Cd", "Cd", "Cd", "Cd", "Cd", "Cd", "Cd", "Cd", "Cd", "Cd", "Cd", "Cd", "Cd", "Cd", "Cd", "Cd"], "positions_angstrom": [[-2.762, 5.908, 5.661], [-8.466, 5.908, 5.661], [2.941, 5.908, 5.661], [-5.795, 8.764, 5.661], [-0.092, 3.051, 5.661], [-5.795, 3.051, 5.661], [-2.559, 8.476, 5.5], [-8.262, 8.476, 5.5], [-2.559, 2.762, 5.5], [-5.998, 5.619, 5.5], [5.408, 5.619, 5.5], [-0.295, 5.619, 5.5], [-4.016, 10.269, 7.308], [1.687, 4.556, 7.308], [-4.016, 4.556, 7.308], [-4.541, 7.413, 7.308], [1.162, 1.699, 7.308], [1.162, 7.413, 7.308], [-2.862, 8.585, 7.51], [2.841, 2.872, 7.51], [-2.862, 2.872, 7.51], [-5.695, 5.728, 7.51], [0.008, 0.015, 7.51], [0.008, 5.728, 7.51], [-1.671, 6.908, 7.791], [-7.375, 6.908, 7.791], [-1.671, 1.195, 7.791], [-6.886, 4.052, 7.792], [-6.886, 9.765, 7.792], [-1.183, 4.052, 7.792], [-8.532, 5.556, 9.565], [2.874, 5.556, 9.565], [-2.829, 5.556, 9.565], [-0.024, 8.412, 9.565], [-5.727, 8.412, 9.565], [-0.024, 2.699, 9.565], [-3.212, 8.65, 9.552], [2.492, 2.936, 9.552], [-3.212, 2.936, 9.552], [-5.344, 5.793, 9.552], [-11.048, 5.793, 9.552], [0.359, 5.793, 9.552], [-6.934, 4.092, 11.308], [-6.934, 9.806, 11.308], [-1.231, 4.092, 11.308], [-1.621, 6.949, 11.308], [-7.324, 6.949, 11.308], [-1.621, 1.236, 11.308], [-5.703, 5.713, 11.568], [0.0, 0.0, 11.568], [0.0, 5.713, 11.568], [-2.852, 8.57, 11.568], [2.852, 2.857, 11.568], [-2.852, 2.857, 11.568], [-4.467, 7.33, 11.854], [1.236, 1.616, 11.854], [1.236, 7.33, 11.854], [-4.088, 10.186, 11.854], [1.615, 4.473, 11.854], [-4.088, 4.473, 11.854], [-2.863, 5.862, 13.576], [-8.593, 5.866, 13.58], [2.818, 5.865, 13.588], [-5.682, 8.725, 13.58], [0.02, 3.004, 13.588], [-5.669, 3.003, 13.58], [-2.472, 8.512, 13.587], [-8.183, 8.498, 13.593], [-2.485, 2.785, 13.596], [-6.088, 5.643, 13.586], [5.326, 5.643, 13.595], [-0.362, 5.634, 13.597], [-4.103, 10.182, 15.347], [1.611, 4.467, 15.347], [-4.087, 4.481, 15.31], [-4.459, 7.334, 15.328], [1.25, 1.598, 15.316], [1.236, 7.326, 15.332], [-2.843, 8.577, 15.595], [2.848, 2.854, 15.61], [-2.868, 2.86, 15.622], [-5.696, 5.716, 15.589], [-0.012, 0.009, 15.617], [0.005, 5.708, 15.625], [-1.609, 6.963, 15.859], [-7.29, 6.972, 15.894], [-1.614, 1.263, 15.897], [-6.942, 4.117, 15.899], [-6.96, 9.826, 15.882], [-1.247, 4.099, 15.898], [-8.577, 5.586, 17.567], [2.853, 5.572, 17.604], [-2.778, 5.547, 17.566], [-0.064, 8.387, 17.618], [-5.689, 8.456, 17.556], [-0.044, 2.666, 17.63], [-3.192, 8.679, 17.621], [2.445, 2.844, 17.631], [-3.306, 2.946, 17.653], [-5.288, 5.786, 17.619], [-11.035, 5.816, 17.651], [0.361, 5.827, 17.658], [-6.83, 4.064, 19.561], [-6.944, 9.809, 19.16], [-1.301, 4.133, 19.153], [-1.611, 7.016, 19.221], [-7.37, 6.874, 19.403], [-1.648, 1.245, 19.301], [-5.648, 5.762, 19.592], [-11.468, 5.673, 19.705], [-0.097, 5.675, 19.711], [-2.863, 8.535, 19.644], [2.89, 2.921, 19.63], [-2.809, 2.882, 19.668], [-4.64, 7.507, 19.906], [1.269, 1.641, 20.061], [1.197, 7.415, 20.049], [-3.943, 10.281, 19.818], [1.738, 4.617, 19.826], [-4.069, 4.561, 20.101], [-2.157, 14.322, 22.729], [-6.2, 11.14, 22.642], [-8.922, 11.559, 21.538], [-4.956, 14.008, 22.148], [-7.746, 13.993, 22.64], [-11.385, 14.473, 21.39], [-13.658, 13.35, 22.74], [-6.217, 16.664, 22.572], [-9.193, 16.528, 22.325], [-12.046, 17.146, 22.976], [-14.873, 15.943, 23.394], [-10.794, 19.658, 22.064], [-2.836, 11.661, 21.18], [-5.166, 10.47, 25.666], [-3.715, 13.07, 25.197], [-6.741, 12.749, 25.339], [-2.45, 15.797, 25.527], [-5.416, 15.406, 25.373], [-8.571, 14.856, 25.494], [-11.334, 14.551, 24.282], [-9.636, 12.199, 24.326], [-6.956, 17.761, 25.409], [-10.309, 17.021, 25.511], [-13.28, 16.491, 25.697], [-14.777, 13.9, 25.558], [-0.697, 13.535, 25.296], [-0.927, 15.138, 28.164], [-5.314, 12.062, 28.164], [-8.385, 11.623, 28.164], [-3.998, 14.699, 28.164], [-7.069, 14.26, 28.164], [-10.14, 13.82, 28.164], [-13.211, 13.38, 28.164], [-5.753, 16.896, 28.164], [-8.824, 16.457, 28.164], [-11.895, 16.017, 28.164], [-14.966, 15.578, 28.164], [-10.578, 18.654, 28.164], [-2.243, 12.502, 28.164], [-5.168, 10.451, 30.949], [-3.852, 13.088, 30.949], [-6.923, 12.648, 30.949], [-2.536, 15.724, 30.949], [-5.606, 15.285, 30.949], [-8.678, 14.845, 30.949], [-11.748, 14.406, 30.949], [-9.994, 12.209, 30.949], [-7.361, 17.482, 30.949], [-10.432, 17.043, 30.949], [-13.503, 16.603, 30.949], [-14.819, 13.966, 30.949], [-0.781, 13.527, 30.949]]}, "work_of_adhesion_is_capped": "The calculated work to part is larger than the metal's own work of cohesion, so the work of adhesion is the latter. The work to part is the interface's, and a margin of under about 0.1 J/m² doesn't settle which would break first.", "notes_on_the_results": {"warnings": ["The first layer's atoms have moved sideways against one another by 0.8 Å in rms, so that layer has turned or rearranged under the rest of the film, and the results are for that structure. In PET-MAD this placing takes 0.86 J/m² to part, against a median of 0.84 for all 16.", "The first layer has been pulled out of shape. For 1 of its 13 Cd, the nearest atom of the film's other layers is 4.35 Å away, against 3.22 Å as it was laid. Parting the film just behind that layer wasn't calculated.", "The ceramic's top, from which the height is taken, is at its highest O, and 0.22 Å above the bare face's. Of the atoms in its outer 1 Å, 4 of 12 O have risen by 0.14 to 0.23 Å, 1 of 6 Sn has risen by 0.10 Å and 4 of 12 O have sunk by 0.12 to 0.26 Å. The rest have kept their heights within 0.1 Å.", "In every placing that PET-MAD tried, some atom left its layer, so this interface is not abrupt."]}, "run_times": ["search of a film's placings with PET-MAD (172 atoms): 186 s on 16 vCPUs (Intel Xeon).", "r²SCAN+rVV10 relaxation of a slab, 6 runs (52 to 172 atoms): 86 to 999 s each on 16 vCPUs (AMD EPYC, Intel Xeon).", "r²SCAN+rVV10 levels of a slab (172 atoms): 157 s on 16 vCPUs (AMD EPYC)."]}